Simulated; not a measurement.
{"film": "amorphous In–Zn oxide (In:Zn = 1:3)", "defect": "one Cl in place of an O", "series": "Cl atoms in place of O in amorphous In–Zn oxide (In:Zn = 1:3), from site to site", "method": "Plane-wave PAW DFT in our DFT code, at the one k-point (¼, ¼, ¼) and at the film's own fixed lattice. r²SCAN found the structures, with the middle of a smooth cutoff at 330 eV in the searches and then at 540 eV. HSE06, DD-PBE0 and HISS are single points at those structures, at 510 eV. DD-PBE0 has 1/ε∞ = 0.252 of exact exchange, by the film's calculated ε∞, and HISS is a double range-separated hybrid. An even number of electrons was relaxed without spin, and then tested for a lower magnetic state in r²SCAN, but not in the hybrids. \"HSE06, relaxed\" is no single point, but has each structure converged again in HSE06. At each charge DFT relaxed starting structures about the site. Where a first round of those gave a form of the wanted sort, with an even number of electrons, a learned potential proposed more. The lowest form of that sort was taken, which needn't be the lowest in the cell. Where hops were searched, it then settled, step by step, into any lower minimum that it reaches with its charge kept, either over less than 0.2 eV or, if that minimum is no hop away, by a way no higher than its lowest hop. The film wasn't annealed about it. At +1 it's the ion Cl⁻ at the chosen O's site, or within 2.5 Å of it. At −1, r²SCAN searched for a form that traps two further electrons on metals, of which one lies within 4.2 Å of that site or of the ion. Where there is none, or the level (+1/−1) lies over the conduction edge, it's a shallow donor as far as this search shows, and any such trap is at most metastable. Its starts had the ion at or beside its site, so that form and level are for an ion that has had no time to diffuse away. Parting into a neutral vacancy and a distant ion is often lower, and is estimated apart, where both were calculated. That adds the vacancy's formation energy to that of the added ion that is its cell's lowest in r²SCAN, with no interaction or barrier. Charge 0 wasn't searched, since all three traps of one electron that we tested gave it to the band in a larger cell. A formation energy has the Fermi level at the same method's conduction edge, counts Cl from ½Cl₂ and O from ½O₂ at rest, and has Kumagai and Oba's correction for a charge's images. A level (q/q′) is the Fermi level at which those charges' lowest forms tie. Unless they say otherwise, levels are counted from the same method's conduction edge in the perfect cell, with its atoms at rest, so a positive one is in the band. The valence edge is that cell's highest filled level, and a level under it means that the holes would rather be in the band. Two charges' forms may lie at different places, and what is calculated from both then includes the energy of that move. The edges are from a 2×2×2 mesh through Γ. Electrons that spread over more than a quarter of the atoms are the band's, and give no value. Atoms' charges and spins, lengths and harmonic wavenumbers are r²SCAN's, the last with all but the defect's own atoms held. A free energy adds the ideal gases, those atoms' modes and an O₂'s spin states, less the chosen O's three modes for each O of the film that those atoms include or replace, and no other change in the film's vibrations or edges. To see whether the glass itself had relaxed, each of r²SCAN's forms was undone and relaxed, which can miss a gain. A form one hop away wasn't, and may include one. It's the end of a hop that was recorded, and others may end lower. In, Ga and Zn count as bonded to O, F or N within 2.65, 2.35 and 2.5 Å, and to Cl within 0.35 more. Two anions are bonded within 2.1 Å, or 2.3 with Cl. A metal's count of O leaves out an added O₂. Its bond to O is broken or made if it passes that length by 0.15 Å on both sides. Coordinates are in Å from the middle of the defect's anions, or from the O that has most of a lone hole, as are a form's distances to the chosen site and to other forms. The film's change leaves out any atom that is added or taken out, with its bonds.", "film's_making": "The film is modelled by 7 cubic, periodic and stoichiometric cells of 153 atoms, with no surface and no hydrogen of their own. A learned potential cooled each from a melt, at 30 K/ps from 1,900 to 700 K, at no pressure. Most compositions were cooled more slowly, but those like this one then tend to crystallise. 3 more of this film's cells were dropped for beginning to crystallise. r²SCAN relaxed the cells to zero pressure, though a cube keeps a shear stress of about 1 GPa, and aged them: it put a vacancy (neutral, and +2) or a proton at each O, or a hydride beside each metal atom, relaxed, undid that and relaxed again, and kept any form that was over 0.04 eV lower with no O–O or metal–metal bond. A wider search can still find lower ones. A sputtered or ALD film isn't made so, and its structure may differ.", "known_errors": "At 30 sites of ten such defects in three compositions, r²SCAN's search was repeated with up to twice the starts and other random shakes. Of their 55 forms, 51 kept their energy within 0.05 eV. The other four differed by 0.3 to 0.5 eV (20 to 35% of r²SCAN's mean gap), two each way, so a search can miss a lower form. The two that fell were among the five traps beside F or Cl, so the level (+1/−1) may well be too high, there by 0.15 eV. In cells four times as large, relaxed again in r²SCAN at the lower cutoff and with no new search, 55 formation energies moved by 0.13 eV, and 39 levels by 0.12 (root mean squares; both about 9% of that gap). Those of charged added O, of two holes and of two trapped electrons moved by up to 0.5. At the same structures, 16 r²SCAN levels differed in VASP by 0.04 eV, and 47 formation energies by 0.08 (root mean squares; 3 and 6% of that gap). At 15 sites this defect's formation energy at +1 was higher there, by 0.13 eV (9%) on average, for a reason that we haven't traced. From each method's conduction edge, 27 two-electron levels of added O, and of N, F or Cl in an O's place, lay on average 0.60 eV higher in r²SCAN than in the RPA with G₀W₀'s edge, and 0.42 higher in HSE06 (20 and 14% of G₀W₀'s gap). DD-PBE0's and HISS's differed from the RPA's by 2 and 4% of it (root mean squares).", "lab_check": "No energy or level of this defect in an amorphous film was compared with a measurement, so those and their trends with composition are unchecked. In crystals, the enthalpies of making ZnCl₂, GaCl₃ and InCl₃ from their metals' oxides and Cl₂, with O₂ given off, were compared with measured ones, at 298 K and with r²SCAN's harmonic modes. HSE06's were 0.06 eV off for each Cl (a root mean square; 25% of these small enthalpies), within our bar of 0.2 eV, r²SCAN's 28%, DD-PBE0's 24% and HISS's 9%. HSE06's changes between metals were off by 12% of the measured changes, within our bar of 50%. None has dispersion, which would lower these open crystals, so errors may cancel there. HSE06's gap of amorphous InGaZnO₄ is 21% under measured ones, and DD-PBE0's and HISS's are 8 to 9% over.", "cell": {"atoms": "In18 Zn54 O81", "side_Å": 12.27, "film's_density_g/cm³": 6.03}, "site": "cell 2, site 141 (InZn3), an O that was chosen at random, apart from its cell's others", "that_O_in_the_perfect_film": {"its_metals_(and_how_many_O_each_has)": "Zn at 1.95 Å (4 O), Zn at 1.98 Å (4 O), Zn at 2.01 Å (4 O), In at 2.22 Å (6 O)", "Bader_charge_e": -1.27, "electron's_potential_energy_over_the_mean_at_O_eV": -0.54, "atoms_within_3.5_Å_of_it_xyz": "O 0.00 0.00 0.00; Zn 0.16 1.84 0.64; Zn -1.97 -0.02 -0.09; Zn 0.53 -1.52 1.21; In 1.39 0.05 -1.73; O 2.88 -0.45 -0.34; O -2.30 -0.11 1.91; Zn 2.72 0.32 1.42; O 0.27 -1.61 -2.71; O 2.01 2.14 1.38; O -2.70 1.47 -1.10; O 1.81 -0.97 2.59; O 0.23 1.44 -2.99; O 1.21 -3.12 0.27; O -0.14 3.36 -0.53; O -3.05 -1.40 -0.97"}, "cell's_gap_eV": {"r²SCAN": 0.87, "HSE06": 1.97, "DD-PBE0": 2.68, "HISS": 2.86, "HSE06, relaxed": 2.02}, "calculated_static_permittivity_in_the_correction": 13.3, "charges": [{"charge": "+1", "starting_structures": "26", "it_is": "a chloride ion", "its_anions": [{"atom": "Cl", "its_metals_(and_how_many_O_each_has)": "Zn at 2.30 Å (3 O), Zn at 2.33 Å (3 O), Zn at 2.41 Å (3 O), In at 2.61 Å (5 O)", "Bader_charge_e": -0.63}], "from_the_chosen_site_Å": 0.19, "film's_change": {"furthest_move": "Zn by 0.51 Å", "move_over_0.5_Å": "1 Zn"}, "atoms_within_3.5_Å_xyz": "Cl 0.00 0.00 0.00; Zn 0.32 2.21 0.58; Zn -2.32 0.17 -0.11; Zn 0.89 -1.75 1.40; In 1.67 0.16 -2.00; O -2.32 0.04 1.86; O 2.93 -0.37 -0.42; Zn 2.85 0.46 1.32; O 0.44 -1.49 -2.79; O -2.61 1.65 -1.24; O 2.14 2.29 1.28; O 2.06 -0.84 2.57; O 1.35 -3.13 0.19; Zn 0.69 -2.99 -1.61; O -3.01 -1.31 -1.10; O 0.40 1.54 -3.11", "its_own_atoms'_wavenumbers_cm⁻¹": [282, 232, 195], "formation_energy_eV": {"r²SCAN": 1.62, "HSE06": 1.91, "DD-PBE0": 2.21, "HISS": 2.25, "HSE06, relaxed": 1.93}, "of_which_the_images'_correction_in_r²SCAN_eV": 0.11, "to_add_for_a_free_energy_eV": {"against": "1 bar of Cl₂ and 0.2 bar of O₂", "100 °C": -0.03, "250 °C": -0.05}}, {"charge": "−1", "starting_structures": "45, of which 35 shared their charge with a band, or had no bond to hold it", "it_is": "a chloride ion, with two electrons trapped near it", "its_anions": [{"atom": "Cl", "its_metals_(and_how_many_O_each_has)": "Zn at 2.21 Å (3 O), Zn at 2.39 Å (3 O), In at 2.52 Å (5 O), Zn at 2.55 Å (4 O)", "Bader_charge_e": -0.65}], "trapped_electrons": {"of_the_highest_filled_level": "In with 3 O has 15% (and gains 0.72 e), Zn with 3 O has 15% (and gains 0.37 e)", "closest_of_those_metals": "In–Zn at 2.60 Å, against 3.45 in the perfect film"}, "from_the_chosen_site_Å": 0.23, "film's_change": {"furthest_move": "O by 1.97 Å", "move_over_0.5_Å": "3 O, 1 In and 1 Zn", "bonds_broken": "2 In–O and 3 Zn–O", "bonds_made": "3 Zn–O"}, "atoms_within_3.5_Å_xyz": "Cl 0.00 0.00 0.00; Zn 0.40 2.06 0.68; Zn -2.35 -0.40 -0.04; In 1.63 -0.18 -1.91; Zn 0.29 -2.00 1.55; O -1.65 -1.93 0.99; O 2.82 -0.71 -0.32; Zn 2.74 0.05 1.45; O -2.67 1.26 -0.99; O 0.37 1.22 -3.00; O 0.41 -1.83 -2.67; O 2.18 1.97 1.46; O 1.75 -1.20 2.62; O -0.14 3.36 -0.57", "its_own_atoms'_wavenumbers_cm⁻¹": [310, 267, 172], "trapped_electrons'_Kohn–Sham_level_from_the_conduction_edge_eV": {"r²SCAN": -0.15, "HSE06": -0.81, "DD-PBE0": -1.48, "HISS": -1.36, "HSE06, relaxed": -0.85}, "formation_energy_eV": {"r²SCAN": 5.02, "HSE06": 4.94, "DD-PBE0": 4.63, "HISS": 4.62, "HSE06, relaxed": 4.91}, "of_which_the_images'_correction_in_r²SCAN_eV": 0.09, "to_add_for_a_free_energy_eV": {"against": "1 bar of Cl₂ and 0.2 bar of O₂", "100 °C": -0.02}}], "between_the_charges'_forms_in_r²SCAN_Å": {"+1 and −1": 0.3}, "levels_from_the_conduction_edge_eV": {"(+1/−1)": {"r²SCAN": 1.7, "HSE06": 1.52, "DD-PBE0": 1.21, "HISS": 1.19, "HSE06, relaxed": 1.49}}, "stablest_of_these_charges_at_the_conduction_edge,_before_any_hop": {"r²SCAN": "+1", "HSE06": "+1", "DD-PBE0": "+1", "HISS": "+1", "HSE06, relaxed": "+1"}, "those_methods_agree_on_it": true, "formation_energy_of_this_site's_bare_vacancy,_before_any_settling_elsewhere,_by_charge_eV": {"+2": {"r²SCAN": 4.63, "HSE06": 4.95, "DD-PBE0": 5.6, "HISS": 6.16}, "0": {"r²SCAN": 4.17, "HSE06": 4.01, "DD-PBE0": 4.03, "HISS": 4.46, "HSE06, relaxed": 4.01}}, "energy_of_filling_it_from_½Cl₂,_with_electrons_at_the_conduction_edge_eV": {"from charge 0 to +1": {"r²SCAN": -2.55, "HSE06": -2.1, "DD-PBE0": -1.82, "HISS": -2.21, "HSE06, relaxed": -2.07}, "from charge +2 to +1": {"r²SCAN": -3.01, "HSE06": -3.04, "DD-PBE0": -3.39, "HISS": -3.92}}, "if_it_parts_into_that_vacancy_and_a_distant_ion": {"added_ions_compared_in_this_cell": 1, "formation_energy_of_the_lowest_at_−1_eV": {"r²SCAN": -0.27, "HSE06": -0.12, "DD-PBE0": -0.46, "HISS": -0.86, "HSE06, relaxed": -0.13}, "its_sum_with_the_neutral_vacancy's_eV": {"r²SCAN": 3.89, "HSE06": 3.89, "DD-PBE0": 3.57, "HISS": 3.6, "HSE06, relaxed": 3.88}, "that_sum_over_the_searched_form_at_−1_eV": {"r²SCAN": -1.13, "HSE06": -1.06, "DD-PBE0": -1.06, "HISS": -1.02, "HSE06, relaxed": -1.03}, "level_(+1/−1)_with_that_sum,_from_the_conduction_edge_eV": {"r²SCAN": 1.14, "HSE06": 0.99, "DD-PBE0": 0.68, "HISS": 0.68, "HSE06, relaxed": 0.97}}, "notes": ["At charge −1, in r²SCAN, the highest filled level lies over the conduction edge or within 0.3 eV of it, so in a larger cell the band may take its electrons.", "In r²SCAN, HSE06, DD-PBE0, HISS and relaxed HSE06 it's a shallow donor here, unless the ion can leave its site behind, and this form at −1 is at most metastable."], "note_on_the_runs": "A run of rough relaxations has up to four, with the time of all and the steps of the longest.", "run_times": ["rough r²SCAN relaxations of a search, in our DFT code, 29 runs (153 atoms): 93 to 1,175 s each on 4 vCPUs (AMD EPYC, Intel Xeon).", "relaxations with a learned potential, and not DFT (153 atoms): 6 s on one shared H100.", "r²SCAN relaxation and single point, in our DFT code, 4 runs (153 atoms): 157 to 287 s each on 8 vCPUs (AMD EPYC, Intel Xeon).", "single points in HSE06, DD-PBE0, HISS, with the search for lower states, in our DFT code, 2 runs (153 atoms): 40 to 51 s each on one H100.", "HSE06 relaxation and single point, in our DFT code, 2 runs (153 atoms): 43 to 48 s each on one H100.", "r²SCAN force constants by finite differences, in our DFT code, 3 runs (153 atoms): 167 to 340 s each on 8 vCPUs (AMD EPYC, Intel Xeon).", "the molecule Cl₂ in each method, with its modes, in our DFT code (2 atoms): 154 s on 8 vCPUs (AMD EPYC).", "the molecule O₂ in each method, in our DFT code (2 atoms): 72 s on one H200.", "rough r²SCAN relaxations of a search, in our DFT code (153 atoms): 42 s on 8 vCPUs (AMD EPYC).", "r²SCAN relaxation and single point, in our DFT code (153 atoms): 11 s on one H200.", "single points in HSE06, DD-PBE0, HISS, with the search for lower states, in our DFT code (153 atoms): 33 s on one H200.", "HSE06 relaxation and single point, in our DFT code (153 atoms): 19 s on one H200.", "single points in r²SCAN, HSE06, DD-PBE0, HISS, with the search for lower states, in our DFT code (153 atoms): 89 s on one H200.", "single points in HSE06, with the search for lower states, in our DFT code (153 atoms): 28 s on one H200."]}